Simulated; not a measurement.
{"formula": "NaAu2", "space_group": "Fd-3m", "property": "orbital make-up of the electronic states", "method": {"name": "r²SCAN, with Löwdin's projections of the states", "program": "our DFT code", "known_error": "In our tests on 61 crystals, our DFT code and VASP agreed within 0.05 eV on a centre and 1 point on a share nine times in ten, but another choice of orbitals often changes a share by 10 to 60% of itself, and typically moves a centre by 0.1 eV, or by 0.3 for an early metal's d and 0.7 for a metal's p."}, "notes": ["Our DFT code projects the states on free atoms' orbitals, made orthogonal by Löwdin's method, and our own script averages over energy, so counts and shares are approximate.", "A shell's centre is the mean energy of the middle 80% of its filled states, over all its element's atoms, and its marks are the means around their 10% and 90% points. Its count includes its share of the bonds, so a formally empty shell has one too.", "Energies are from the Fermi level, and states are counted down to −12 eV. A shell may have gaps between its marks, so its centre is a mean and needn't be a level. Weight in a distant band can pull a mark far out, and the centre too.", "Densities of states are of both spins, and are converged to about 5%, except beside narrow peaks and in dips. Those at the Fermi level are averaged over about 0.1 eV, so beside a steep edge they take in its tail.", "These states are calculated without spin–orbit coupling, which would split Au 5d."], "caution": "Some of these results are doubtful; see the notes after them.", "structure": {"origin_choice": 2, "cell": {"a": 7.846}, "sites": [["Na", "8a", 0.125, 0.125, 0.125], ["Au", "16d", 0.5, 0.5, 0.5]], "relaxed_in": "r²SCAN", "starting_structure": "a measured one from the Crystallography Open Database"}, "values": {"filled_shells": {"Au 5d": {"electrons_per_atom": 9.8, "centre_eV": -4.49, "lower_mark_eV": -6.2, "upper_mark_eV": -2.9}}, "states_at_the_fermi_level_per_eV_per_atom": 0.25, "mean_states_per_eV_per_atom_in_ranges_from_the_fermi_level": {"−1.5 to 0 eV": 0.23, "−0.3 to 0 eV": 0.24, "0 to 0.3 eV": 0.27, "0 to 1.5 eV": 0.28}, "shares_at_the_fermi_level_percent": {"Au 5d": 20, "the rest": 80}, "states_at_the_fermi_level_per_eV_per_atom_of_its_element": {"Au 5d": 0.074}}, "ground_state": {"method": "r²SCAN", "program": "our DFT code", "energy_above_hull_meV_per_atom": 0, "magnetic_order": "none"}, "notes_on_the_results": {"notes": ["Within 1.5 eV of the Fermi level the density of states, per eV and atom and averaged over about 0.1 eV, is highest (0.33) at the upper end of that range. Within 1.5 eV of the Fermi level it is lowest (0.17) at the lower end of that range.", "The rest of the states lies in shells that aren't named, such as most elements' outer s, or in no orbital, as between the atoms. At the Fermi level it is so large that the named shells are a poor description. Most metals' empty p shells aren't projected on, so their neighbours' counts and shares take in part of that weight.", "The remaining notes are on the crystal's structure and ground state.", "Learned potentials relaxed some other structures of this formula and put them higher, and DFT didn't calculate them, so one may still be lower."]}, "run_times": {"this_property": ["Our DFT code, r²SCAN single point with density of states (6 atoms, 8×8×8 k-mesh, 15×15×15 k-mesh for the density of states): 17 s on 4 vCPUs (AMD EPYC)."]}}